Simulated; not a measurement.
{"material": "Mg₂Er on β-Ga₂O₃(100)", "family": "contacts to zinc oxide and gallium oxide", "design": {"semiconductor": "beta-Ga2O3", "face": "(100)", "contact": "Mg2Er"}, "name": "Mg₂Er on β-Ga₂O₃(100)", "semiconductor": "beta-Ga2O3", "semiconductor_face": "(100)", "contact": "Mg2Er", "contact_structure": "relaxed from COD 1524755", "contact_space_group": "P6_3/mmc", "spin": "none, so any magnetic order is left out", "terminating_element": null, "segregated_element": null, "method": "Periodic cells of alternating semiconductor and contact, each with two interfaces and its own orientation of the contact, which takes the strain. The learned potential PET-MAD chose each cell's endings and arrangement. The DFT code then relaxed all but the semiconductor's middle in r²SCAN (PAW, 480 eV). That build's own runs of the bulk crystals set its energies and levels against tables of the crystals' lattices, energies of formation and HSE06 band edges. A barrier joins r²SCAN's Fermi level to the bulk's HSE06 band edges through the electrostatic potential in that middle. It and the interface energy are means of the cell's two interfaces. The interface energy is against the bulk semiconductor and the strained contact, whose strain energy is the learned potential's, at the chemical potentials given, which are in the middle of any range that is left free, and against the pure element for any added atoms. That with no reservoir has each cell at the potentials that favour it least, of those that the two crystals allow. A relaxation has settled once its forces are under 0.12 eV/Å and the next step promises under 0.03 eV, or once they are under 0.35 eV/Å and two steps have gained under 0.03 eV.", "check_against_measurements": {"summary": "This method failed its comparison with measurements on such contacts. Against published electron barriers of 28 contacts on ZnO and β-Ga₂O₃, it was 0.57 eV off (root mean square), and 0.28 eV too low on average. The difference between two contacts was 0.75 eV off, which is worse than the 0.25 eV of predicting none, as it makes barriers vary with the metal far more than measured ones do. Compounds and interface energies are unchecked. That comparison came before the search was made to favour stoichiometric faces, and a rerun of most of its cases was still worse than predicting none. The calculated gaps of ZnO and β-Ga₂O₃ are only 2.50 and 4.19 eV, against a measured 3.35 (as quoted in Allen's thesis, University of Canterbury, 2008) and 4.88 (as quoted by Mock et al., Physical Review B 96, 245205, 2017), so hole barriers are probably too low. So these values are this method's, and aren't known to be a real contact's.", "properties": {}}, "notes": ["the 4f electrons of Er are held in the core, as for a trivalent atom", "every interface is clean and at 0 K; the search lets the outer 3 to 4 Å of each crystal mix, which for a reactive metal can take up most or all of the contact, as that may be only 11 Å thick", "the search is short and can miss the lowest arrangement, and the barriers have no image lowering or band bending", "the k-mesh is shifted to leave out the zone's centre, so states at a band's very edge aren't sampled; a negative barrier means that the Fermi level lies in the band, and its size is rough", "the learned potential was given Y in place of Er", "in choosing the cells, any more or less O than a stoichiometric face has was priced at whichever end of the semiconductor's range of chemical potentials favours it least"], "caution": "Some of these results are doubtful; see the notes after them.", "electron_barrier_eV": 0.07, "hole_barrier_eV": 4.12, "hse06_band_gap_eV": 4.19, "interface_energy_J_per_m2": -5.75, "interface_energy_with_no_reservoir_J_per_m2": -4.23, "values_are": "means over the cells", "cells_without_a_result": 0, "barrier_standard_error_eV": 0.27, "barrier_standard_error_is": "from the 0.27 eV by which such a contact's cells usually scatter", "chemical_potentials_against_the_elements_eV": {"Ga": -2.61, "O": -1.74, "Mg": -0.06, "Er": -0.12}, "cells": [{"contact_face": "(10-10)", "contact_strains_percent": [-3.2, -6.5], "area_angstrom2": 52.9, "formula": "Er14Ga53Mg20O85", "electron_barrier_eV": 0.07, "hole_barrier_eV": 4.12, "interface_energy_J_per_m2": -5.75, "k_mesh": [6, 4, 1], "largest_force_eV_per_angstrom": 0.071, "relaxation_settled": true, "thickest_mixed_layer_angstrom": 3.4, "contact_atoms": 34, "contact_atoms_over_3.6_angstrom_from_the_semiconductors": 10, "structure_from_the_learned_potential": {"lattice_angstrom": [[0.0, 5.808, 0.0], [-9.115, 0.0, 0.0], [-2.734, 1.872, 43.739]], "species": ["Er", "Mg", "Ga", "Er", "O", "Ga", "Er", "O", "O", "Er", "O", "Er", "Mg", "O", "Mg", "O", "O", "O", "O", "O", "O", "O", "Ga", "O", "Ga", "Ga", "Ga", "Ga", "Ga", "O", "O", "O", "O", "O", "O", "Ga", "Ga", "Ga", "Ga", "Ga", "Ga", "O", "O", "O", "O", "O", "O", "O", "O", "O", "O", "O", "O", "Ga", "Ga", "Ga", "Ga", "Ga", "Ga", "O", "O", "O", "O", "O", "O", "Ga", "Ga", "Ga", "Ga", "Ga", "Ga", "O", "O", "O", "O", "O", "O", "O", "O", "O", "O", "O", "O", "Ga", "Ga", "Ga", "Ga", "Ga", "Ga", "O", "O", "O", "O", "O", "O", "Ga", "Ga", "Ga", "Ga", "Ga", "Ga", "O", "O", "O", "O", "O", "O", "O", "O", "O", "O", "O", "O", "Ga", "Ga", "Ga", "Ga", "Ga", "Ga", "O", "O", "O", "O", "O", "O", "Ga", "Ga", "Ga", "Ga", "Ga", "O", "Ga", "O", "O", "O", "O", "O", "O", "O", "O", "Mg", "Er", "Mg", "O", "Er", "Er", "O", "O", "Ga", "Er", "Er", "Ga", "Ga", "Mg", "Mg", "Mg", "Mg", "Mg", "Mg", "Mg", "Er", "Er", "Mg", "Mg", "Er", "Er", "Mg", "Mg", "Mg", "Mg", "Mg", "Mg"], "cartesian_positions_angstrom": [[-7.031, 5.437, -17.659], [-5.545, 2.638, -16.946], [-8.214, 2.178, -16.535], [-3.754, 5.524, -16.187], [-5.693, 4.511, -16.174], [-0.515, 5.982, -15.911], [-7.337, 4.22, -14.401], [-3.448, 5.597, -14.048], [-9.06, 5.655, -14.036], [-1.609, 4.31, -13.398], [-6.077, 5.705, -13.399], [-7.715, 1.329, -13.182], [-4.529, 1.364, -13.184], [-6.003, 2.791, -13.35], [-4.697, 4.295, -13.04], [-8.933, 3.112, -13.001], [-3.221, 2.911, -12.904], [-1.518, 4.368, -11.124], [-4.624, 1.53, -11.083], [-1.464, 1.677, -11.038], [-7.567, 1.57, -10.985], [-4.625, 4.216, -11.016], [-3.047, 2.822, -10.944], [-7.549, 4.209, -10.937], [-0.0, 3.02, -10.906], [-6.096, 2.917, -10.726], [-1.507, 0.112, -10.046], [-4.568, -0.012, -10.002], [-7.58, -0.03, -9.952], [-3.031, 0.055, -9.041], [-0.01, 0.053, -9.007], [-3.055, 2.905, -9.008], [-6.059, 0.052, -8.97], [0.002, 2.923, -8.968], [-6.07, 2.87, -8.863], [-1.53, 2.925, -7.922], [-7.627, 2.919, -7.843], [-4.522, 2.917, -7.848], [-3.028, 5.751, -7.043], [-0.014, 5.745, -7.035], [-6.072, 5.736, -7.018], [-7.604, 4.543, -7.022], [-4.539, 4.539, -7.025], [-1.528, 4.528, -7.044], [-1.527, 1.351, -6.932], [-7.608, 1.333, -6.901], [-4.538, 1.334, -6.901], [-3.029, 0.151, -5.074], [-0.01, 0.15, -5.076], [-6.075, 0.15, -5.073], [-3.038, 2.77, -4.931], [0.0, 2.77, -4.931], [-6.076, 2.77, -4.931], [-1.519, 1.561, -4.864], [-7.596, 1.561, -4.864], [-4.557, 1.561, -4.864], [-3.038, 4.38, -4.054], [0.0, 4.38, -4.054], [-6.076, 4.38, -4.054], [-1.519, 4.423, -3.02], [-7.596, 4.423, -3.02], [-4.557, 4.423, -3.02], [-1.519, 1.426, -2.931], [-7.596, 1.426, -2.931], [-4.557, 1.426, -2.931], [0.0, 1.469, -1.897], [-6.076, 1.469, -1.897], [-3.038, 1.469, -1.897], [-1.519, 4.288, -1.087], [-7.596, 4.288, -1.087], [-4.557, 4.288, -1.087], [0.0, 3.079, -1.02], [-6.076, 3.079, -1.02], [-3.038, 3.079, -1.02], [0.0, 5.69, -0.913], [-6.076, 5.69, -0.913], [-3.038, 5.69, -0.913], [-1.519, 4.504, 0.913], [-7.596, 4.504, 0.913], [-4.557, 4.504, 0.913], [-1.519, 1.308, 1.02], [-7.596, 1.308, 1.02], [-4.557, 1.308, 1.02], [0.0, 0.099, 1.087], [-6.076, 0.099, 1.087], [-3.038, 0.099, 1.087], [-1.519, 2.918, 1.897], [-7.596, 2.918, 1.897], [-4.557, 2.918, 1.897], [0.0, 2.961, 2.931], [-6.076, 2.961, 2.931], [-3.038, 2.961, 2.931], [0.0, 5.772, 3.02], [-6.076, 5.772, 3.02], [-3.038, 5.772, 3.02], [-7.596, 0.006, 4.054], [-4.557, 0.006, 4.054], [-1.519, 0.006, 4.054], [0.0, 2.826, 4.864], [-6.076, 2.826, 4.864], [-3.038, 2.826, 4.864], [-7.596, 1.616, 4.931], [-4.557, 1.616, 4.931], [-1.519, 1.616, 4.931], [-7.594, 4.236, 5.067], [-4.558, 4.238, 5.071], [-1.52, 4.237, 5.069], [0.002, 3.045, 6.904], [-3.046, 3.046, 6.9], [-6.069, 3.046, 6.908], [-6.066, 5.668, 7.022], [-3.042, 5.679, 7.023], [-0.009, 5.657, 7.025], [-7.59, 4.462, 7.012], [-1.534, 4.455, 7.026], [-4.55, 4.457, 7.036], [-0.014, 1.465, 7.871], [-6.065, 1.471, 7.882], [-3.041, 1.478, 7.896], [-7.599, 1.458, 8.938], [-1.52, 1.525, 8.961], [-7.577, 4.324, 8.957], [-4.558, 1.496, 8.982], [-1.55, 4.317, 8.977], [-4.536, 4.335, 9.006], [-9.114, 4.297, 9.909], [-6.07, 4.35, 9.972], [-3.032, 4.429, 10.043], [-7.637, 1.44, 10.839], [-1.565, 1.594, 10.899], [-0.02, 0.078, 10.925], [-4.522, 1.414, 10.908], [-2.985, 0.208, 10.988], [-6.118, 2.765, 10.965], [-9.117, 2.807, 11.025], [-6.061, 0.041, 11.082], [-3.037, 2.919, 11.166], [-4.645, 1.534, 12.862], [-7.619, 1.32, 12.872], [-1.446, 1.535, 12.955], [-6.157, 2.86, 12.915], [-0.328, 5.503, 13.062], [-3.094, 2.754, 13.322], [-7.618, 4.194, 13.446], [-5.908, 5.756, 13.523], [-8.966, 2.585, 14.086], [-1.551, 4.06, 14.215], [-4.837, 3.897, 14.062], [-0.499, 1.092, 16.478], [-5.306, 3.217, 16.049], [-1.892, 4.32, 16.382], [-2.963, 1.517, 16.399], [-7.068, 0.963, 16.185], [-4.8, -0.018, 17.626], [-8.351, 2.856, 18.06], [-8.108, 5.576, 18.365], [-1.58, 1.252, 18.986], [-6.084, 1.74, 19.358], [-3.831, 6.118, 20.408], [-3.677, 3.333, 19.153], [-6.554, 4.411, 20.964], [-0.949, 4.292, 20.835], [-8.38, 1.422, 20.947], [-3.826, 4.273, 22.686], [-2.032, 1.453, 22.712], [-5.504, 1.383, 23.059], [-8.326, 5.802, 23.517], [-8.315, 2.92, 23.508], [-1.512, 4.432, 24.457], [-6.1, 4.339, 24.835], [-3.731, 2.792, 25.373], [-3.771, 5.766, 26.107]]}, "structure_relaxed_in_r2scan": {"lattice_angstrom": [[0.0, 5.808, 0.0], [-9.115, 0.0, 0.0], [-2.867, 1.844, 43.276]], "species": ["Er", "Mg", "Ga", "Er", "O", "Ga", "Er", "O", "O", "Er", "O", "Er", "Mg", "O", "Mg", "O", "O", "O", "O", "O", "O", "O", "Ga", "O", "Ga", "Ga", "Ga", "Ga", "Ga", "O", "O", "O", "O", "O", "O", "Ga", "Ga", "Ga", "Ga", "Ga", "Ga", "O", "O", "O", "O", "O", "O", "O", "O", "O", "O", "O", "O", "Ga", "Ga", "Ga", "Ga", "Ga", "Ga", "O", "O", "O", "O", "O", "O", "Ga", "Ga", "Ga", "Ga", "Ga", "Ga", "O", "O", "O", "O", "O", "O", "O", "O", "O", "O", "O", "O", "Ga", "Ga", "Ga", "Ga", "Ga", "Ga", "O", "O", "O", "O", "O", "O", "Ga", "Ga", "Ga", "Ga", "Ga", "Ga", "O", "O", "O", "O", "O", "O", "O", "O", "O", "O", "O", "O", "Ga", "Ga", "Ga", "Ga", "Ga", "Ga", "O", "O", "O", "O", "O", "O", "Ga", "Ga", "Ga", "Ga", "Ga", "O", "Ga", "O", "O", "O", "O", "O", "O", "O", "O", "Mg", "Er", "Mg", "O", "Er", "Er", "O", "O", "Ga", "Er", "Er", "Ga", "Ga", "Mg", "Mg", "Mg", "Mg", "Mg", "Mg", "Mg", "Er", "Er", "Mg", "Mg", "Er", "Er", "Mg", "Mg", "Mg", "Mg", "Mg", "Mg"], "cartesian_positions_angstrom": [[-6.978, 5.397, -17.324], [-5.448, 2.644, -16.678], [-8.147, 2.183, -16.239], [-3.697, 5.559, -16.035], [-5.627, 4.523, -15.868], [-0.474, 5.984, -15.684], [-7.331, 4.22, -14.153], [-3.402, 5.598, -13.918], [-9.03, 5.578, -13.78], [-1.618, 4.228, -13.445], [-6.067, 5.752, -13.252], [-7.734, 1.321, -13.161], [-4.515, 1.373, -13.122], [-6.039, 2.859, -12.945], [-4.653, 4.349, -12.972], [-8.971, 3.057, -12.892], [-3.233, 2.916, -12.857], [-1.551, 4.363, -11.11], [-4.58, 1.528, -11.012], [-1.49, 1.689, -10.947], [-7.609, 1.559, -10.956], [-4.589, 4.236, -10.946], [-3.045, 2.849, -10.919], [-7.58, 4.218, -10.891], [-0.017, 3.01, -10.911], [-6.105, 2.922, -10.861], [-1.52, 0.092, -10.037], [-4.568, 0.0, -9.96], [-7.595, -0.017, -9.947], [-3.027, 0.049, -8.98], [-0.024, 0.046, -8.97], [-3.05, 2.916, -8.952], [-6.076, 0.051, -8.936], [-0.014, 2.933, -8.936], [-6.076, 2.876, -8.916], [-1.532, 2.927, -7.897], [-7.611, 2.923, -7.888], [-4.555, 2.921, -7.879], [-3.035, 5.74, -7.038], [-0.013, 5.735, -7.037], [-6.081, 5.734, -7.019], [-7.603, 4.527, -6.983], [-4.555, 4.527, -6.982], [-1.53, 4.521, -6.972], [-1.527, 1.346, -6.884], [-7.606, 1.343, -6.88], [-4.553, 1.341, -6.876], [-3.039, 0.158, -5.04], [-0.003, 0.157, -5.043], [-6.078, 0.158, -5.041], [-3.038, 2.77, -4.931], [0.0, 2.77, -4.931], [-6.076, 2.77, -4.931], [-1.519, 1.561, -4.864], [-7.596, 1.561, -4.864], [-4.557, 1.561, -4.864], [-3.038, 4.38, -4.054], [0.0, 4.38, -4.054], [-6.076, 4.38, -4.054], [-1.519, 4.423, -3.02], [-7.596, 4.423, -3.02], [-4.557, 4.423, -3.02], [-1.519, 1.426, -2.931], [-7.596, 1.426, -2.931], [-4.557, 1.426, -2.931], [0.0, 1.469, -1.897], [-6.076, 1.469, -1.897], [-3.038, 1.469, -1.897], [-1.519, 4.288, -1.087], [-7.596, 4.288, -1.087], [-4.557, 4.288, -1.087], [0.0, 3.079, -1.02], [-6.076, 3.079, -1.02], [-3.038, 3.079, -1.02], [0.0, 5.69, -0.913], [-6.076, 5.69, -0.913], [-3.038, 5.69, -0.913], [-1.519, 4.504, 0.913], [-7.596, 4.504, 0.913], [-4.557, 4.504, 0.913], [-1.519, 1.308, 1.02], [-7.596, 1.308, 1.02], [-4.557, 1.308, 1.02], [0.0, 0.099, 1.087], [-6.076, 0.099, 1.087], [-3.038, 0.099, 1.087], [-1.519, 2.918, 1.897], [-7.596, 2.918, 1.897], [-4.557, 2.918, 1.897], [0.0, 2.961, 2.931], [-6.076, 2.961, 2.931], [-3.038, 2.961, 2.931], [0.0, 5.772, 3.02], [-6.076, 5.772, 3.02], [-3.038, 5.772, 3.02], [-7.596, 0.006, 4.054], [-4.557, 0.006, 4.054], [-1.519, 0.006, 4.054], [0.0, 2.826, 4.864], [-6.076, 2.826, 4.864], [-3.038, 2.826, 4.864], [-7.596, 1.616, 4.931], [-4.557, 1.616, 4.931], [-1.519, 1.616, 4.931], [-7.596, 4.229, 5.04], [-4.56, 4.229, 5.042], [-1.522, 4.228, 5.041], [-0.001, 3.042, 6.878], [-3.049, 3.042, 6.876], [-6.077, 3.041, 6.882], [-6.072, 5.668, 6.98], [-3.046, 5.678, 6.981], [-0.012, 5.666, 6.977], [-7.598, 4.463, 7.02], [-1.534, 4.456, 7.032], [-4.554, 4.455, 7.04], [-0.02, 1.46, 7.882], [-6.074, 1.462, 7.887], [-3.046, 1.467, 7.9], [-7.604, 1.435, 8.923], [-1.528, 1.513, 8.939], [-7.592, 4.329, 8.94], [-4.566, 1.494, 8.954], [-1.545, 4.329, 8.954], [-4.546, 4.342, 8.977], [-9.121, 4.3, 9.936], [-6.081, 4.347, 9.971], [-3.037, 4.421, 10.03], [-7.639, 1.415, 10.856], [-1.564, 1.575, 10.925], [-0.046, 0.051, 10.964], [-4.532, 1.414, 10.92], [-2.999, 0.216, 10.928], [-6.116, 2.763, 10.938], [-9.11, 2.759, 10.942], [-6.072, 0.052, 11.042], [-3.048, 2.909, 11.12], [-4.654, 1.513, 12.836], [-7.622, 1.341, 12.837], [-1.433, 1.588, 12.906], [-6.165, 2.86, 12.913], [-0.297, 5.577, 13.155], [-3.099, 2.749, 13.342], [-7.63, 4.24, 13.351], [-5.934, 5.758, 13.545], [-8.954, 2.648, 14.042], [-1.486, 4.1, 14.19], [-4.853, 3.918, 14.001], [-0.494, 1.108, 16.354], [-5.208, 3.218, 15.981], [-1.875, 4.305, 16.34], [-2.943, 1.52, 16.307], [-7.03, 0.974, 16.102], [-4.797, -0.005, 17.572], [-8.258, 2.853, 17.932], [-8.132, 5.602, 18.296], [-1.536, 1.31, 18.906], [-6.058, 1.711, 19.418], [-3.758, 6.042, 20.311], [-3.664, 3.32, 19.111], [-6.57, 4.453, 20.905], [-0.884, 4.292, 20.794], [-8.377, 1.431, 20.895], [-3.805, 4.263, 22.562], [-1.994, 1.437, 22.627], [-5.466, 1.396, 22.865], [-8.299, 5.818, 23.459], [-8.295, 2.899, 23.454], [-1.508, 4.409, 24.335], [-6.074, 4.345, 24.634], [-3.745, 2.773, 25.178], [-3.792, 5.742, 25.944]]}}], "notes_on_the_results": {"notes": ["in cell 1 one or more of the contact's atoms have at least four O neighbours, as in their oxide, which the mixed layer's thickness can miss; the barrier is that of this reacted interface", "in cell 1 the two interfaces together hold much more O than the semiconductor's formula gives, as the search could add and remove atoms; a real contact with less O to draw on could have another barrier", "at electron barriers under 0.31 eV the Fermi level is inside r²SCAN's own conduction band, whose electrons may hold the barrier up", "in its cell the two crystals have mixed, so the interface isn't abrupt: the barrier there is that of the mixed layer found, and not of the contact's own crystal and face, and the interface energy includes the heat of that reaction, as far as this thin cell and short search let it go", "the search could add or remove atoms at the chemical potentials given, as if from a reservoir, and the interface energy includes what that gained; had the two crystals been their only source, with pure elements left over, the same cells would give −4.23 J/m², or less if those elements reacted in turn", "the valence edge is the highest level on the k-mesh, without spin–orbit coupling, so the gap and the hole barrier may be a little over this method's converged values", "the bulk lattices, and any relaxation that isn't's, with its printed forces, are from older builds, which hold a lanthanide's 4f shell in the core by other PAW files: pslibrary's, with an added f projector"]}, "run_times": ["structure search with the learned potential PET-MAD, 3 runs (172 to 224 atoms): 1,129 to 1,200 s each on 16 vCPUs (AMD EPYC).", "r²SCAN relaxation (172 atoms): 309 s on 16 vCPUs (AMD EPYC).", "r²SCAN single point of a contact's cell (172 atoms): 124 s on 32 vCPUs (Intel Xeon).", "r²SCAN single point of the bulk semiconductor in the DFT code (10 atoms): 6 s on 16 vCPUs (AMD EPYC).", "r²SCAN single points of the bulk references in the DFT code, 6 runs (2 to 12 atoms): 3 to 40 s each on 8 vCPUs (AMD EPYC, Intel Xeon)."]}